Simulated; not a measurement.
{"formula": "Ba2ZnF6", "space_group": "Cmce", "property": "electronic permittivity and Born charges", "method": {"name": "HSE06 perturbation theory, with the ions held, on the structure from r²SCAN", "program": "dft", "known_error": "In our tests of HSE06 on 19 crystals without moments, the electronic permittivity was typically 2% from the measured one, and at worst 35% too low."}, "notes": ["The indices and the reflectance, at normal incidence, hold well below the gap and above the vibrations, and the polarisability is by Clausius and Mossotti's relation. A single permittivity is a mean over directions, and the single index and the reflectance follow from the mean electronic permittivity. The principal indices are listed lowest first, and the birefringence is their spread.", "Tensors have x along a and y in the plane of a and b, and a Born tensor is that of the atom at its site's listed position, with a row for each direction of the field. An element's sites are numbered in the structure's order.", "The structure's stability wasn't tested in HSE06.", "The remaining notes are on the crystal's structure and ground state.", "The gap of a halide in r²SCAN is typically 25 to 35% too narrow, by our tests."], "structure": {"cell": {"a": 16.207, "b": 5.787, "c": 5.787}, "sites": [["Ba", "8d", 0.3491, 0, 0], ["Zn", "4a", 0, 0, 0], ["F", "8d", 0.1192, 0, 0], ["F", "8e", 0.25, 0.2483, 0.25], ["F", "8f", 0, 0.1968, 0.6968]], "relaxed_in": "r²SCAN", "starting_structure": "a guess, made by putting other elements into another crystal's structure, and relaxing or resizing it with learned potentials"}, "values": {"electronic_permittivity": 2.43, "refractive_index": 1.56, "principal_refractive_indices": [1.557, 1.558, 1.558], "birefringence": 0.001, "reflectance_below_the_gap": 0.048, "electronic_polarisability_Å3_per_formula_unit": 10.4, "electronic_permittivity_tensor": [[2.42, 0, 0], [0, 2.43, 0], [0, 0, 2.43]], "born_charges_e": [{"site": "Ba", "mean": 2.66, "tensor": [[2.68, 0, 0], [0, 2.66, -0.04], [0, -0.03, 2.66]]}, {"site": "Zn", "mean": 2.26, "tensor": [[2.25, 0, 0], [0, 2.26, -0.04], [0, 0.04, 2.26]]}, {"site": "F1", "mean": -1.21, "tensor": [[-1.24, 0, 0], [0, -1.19, 0.01], [0, -0.01, -1.19]]}, {"site": "F2", "mean": -1.33, "tensor": [[-1.4, 0, 0.01], [0, -1.29, 0], [0.01, 0, -1.29]]}, {"site": "F3", "mean": -1.26, "tensor": [[-1.16, 0, 0], [0, -1.3, 0.32], [0, 0.32, -1.3]]}]}, "ground_state": {"method": "r²SCAN", "program": "dft", "energy_above_hull_meV_per_atom": 0, "magnetic_order": "none"}, "run_times": {"this_property": ["HSE06 single point (18 atoms, 15 k-points): 18 s on 16 vCPUs (Intel Xeon).", "HSE06 DFPT permittivity and Born charges with their ground state (18 atoms, 15 k-points, further k-points of its own for the field's response): 81 s on 16 vCPUs (Intel Xeon).", "Together these used 26 vCPU-minutes."]}}